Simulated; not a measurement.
{"film": "amorphous InGaZnO₄", "defect": "an oxygen vacancy", "method": "Plane-wave PAW DFT in VASP 6.6.1, with the potentials In_d, Ga_d_GW, Zn, O and H, at 450 eV, in a periodic amorphous cell of about 72 metal atoms, made self-consistent at the one k-point (¼, ¼, ¼). Each run begins with a rough one in PBEsol, which in a charged cell gives a BRMIX warning, as it starts from neutral atoms. Every run is a single point at a structure that r²SCAN relaxed in our DFT code, in a cell that a learned potential had quenched. A defect's structure is a minimum from a search about one site. It needn't be the lowest there, nor its charge the stable one. The cell has one defect for about 100 O, and a uniform background cancels any charge. Its O are matched to the perfect film's by the least movement, which also names any vacant site, and a distance from the defect is from the nearest of that site and its H. r²SCAN and LAK are meta-GGAs, and HSE06 is a screened hybrid. A hyperfine coupling, as ESR or ENDOR sees it, is between the cell's one unpaired electron and a nucleus, with the atoms at rest, scalar relativity and no spin–orbit coupling. It has an isotropic (Fermi contact) part and a dipolar one, and its principal values include both. The core's polarisation is included for O, and left out for the metals. The nuclear g-factors are 5.586 for ¹H, −0.758 for ¹⁷O, 1.231 for ¹¹⁵In, 1.344 for ⁶⁹Ga and 0.350 for ⁶⁷Zn, from PySCF's table. An atom's spin is that within its own sphere, so the atoms' spins add up to less than one, and H's small sphere holds only about 37% of a neutral H atom's. The spread is the share of the atoms over which the spin lies, by the participation ratio of their spins' sizes. The pattern's standard deviation is that in field of all the ESR lines together, resolved splittings included, from the couplings of all the cell's In, Ga and H, taken as those isotopes, over all directions, at a g of 2 and in a much greater field. It isn't one line's width, and where one nucleus gives most of it, ESR may see separate lines. In, Ga and Zn count as bonded to O within 2.65, 2.35 and 2.5 Å, and to H within 2.45, 2.2 and 2.25, and H to O within 1.3.", "film's_making": "The film is modelled by 8 cubic, periodic and stoichiometric cells of 168 atoms, with no surface and no hydrogen of their own. A learned potential cooled each from a melt, at 10 K/ps from 1,900 to 700 K, at no pressure. r²SCAN relaxed the cells to zero pressure, though a cube keeps a shear stress of about 1 GPa, and aged them: it put a vacancy (neutral, and +2) or a proton at each O, or a hydride beside each metal atom, relaxed, undid that and relaxed again, and kept any form that was over 0.04 eV lower with no O–O or metal–metal bond. A wider search can still find lower ones. A sputtered or ALD film isn't made so, and its structure may differ.", "known_errors": "Such a form is almost never the stable one, and many sites have none. Of about 2,100, 99% lay over the mean of the two neighbouring charges in HSE06, and a neutral H atom by 1.7 to 3.2 eV. In eight small radicals in r²SCAN, each element's largest principal values were on average within 3% of those of PySCF with all electrons. In another, whose spin lies in a p orbital of O, r²SCAN's isotropic part there was 50% too large, and HSE06's 4%. At a Zn with spin in its d shell, the core's term that is left out can exceed the isotropic coupling. In six defects' cells in r²SCAN, four k-points moved the largest isotropic coupling by at most 3%, though in three the gap closed, so a larger cell, which wasn't tried, might not hold the electron so. LAK's and HSE06's values are at r²SCAN's structure, and would differ at their own. No second code has repeated a film.", "lab_check": "Against the largest principal values at ten nuclei, of interstitial Zn in ZnSe, H in CaF₂, muonium in MgO and the radicals ZnH, GaO and InO, HSE06's median miss was 5%, with eight within 30%, which passes our bars of 15% and three quarters. r²SCAN's was 5%, and LAK's 6%. But the only Ga and In among them, in GaO and InO, were 46 and 68% too small in HSE06, 30 and 44% in r²SCAN, and 10 and 12% in LAK. We found no measured coupling of a vacancy, or in a film.", "series": "Hyperfine couplings: oxygen vacancies in amorphous InGaZnO₄", "cell": {"name": "cell 2, site 136", "atoms_with_no_defect": "In24 Ga24 Zn24 O96", "side_Å": 12.93, "film's_density_g/cm³": 5.84}, "charge": "+1", "metals_about_the_vacant_site_in_the_perfect_film": "GaZn2", "atoms_within_4_Å_of_the_defect_or_described_below,_by_their_numbers_in_this_cell,_xyz_in_Å": "the vacant site: 0.00 0.00 0.00; Zn 71: -0.21 -1.35 1.24; Zn 51: -2.34 0.36 1.07; O 165: -0.59 -2.86 -0.01; O 113: 1.86 -1.99 -1.61; O 123: 0.71 2.56 1.76; O 138: -3.14 -0.90 -0.47; O 77: -0.13 -0.64 -3.35; O 92: 0.90 -2.01 2.65; O 114: -1.74 0.91 2.84; O 133: -3.01 1.76 -0.15; Ga 32: 1.65 -0.82 -2.97; O 121: 2.35 0.81 -2.52; Zn 49: -2.35 -2.50 -1.10; Zn 52: 3.04 1.68 -1.03; Ga 43: 0.88 -3.39 -1.03; O 95: 3.07 0.36 2.28; Ga 35: 2.46 2.10 2.26; In 9: -4.16 3.41 0.01; In 10: -1.49 -4.49 1.22", "about_this_form": ["In r²SCAN this form's highest filled level lies over the conduction edge or within 0.6 eV of it, so in a larger cell the band may take its electrons."], "electrons": "one more than O²⁻, OH⁻, H⁻ and H₂ need", "energy_over_the_mean_of_the_two_neighbouring_charges'_forms_in_HSE06_in_dft,_which_is_positive_if_this_form_is_never_the_stable_one_eV": 0.4, "spin's_spread": {"r²SCAN": 0.031, "LAK": 0.031, "HSE06": 0.027}, "atom_with_the_most_spin_in_its_sphere": {"r²SCAN": "Zn 71", "LAK": "Zn 71", "HSE06": "Zn 71"}, "nuclei,_which_are_any_H_and_the_atoms_with_the_most_spin_or_contact_density": [{"nucleus": "⁶⁷Zn of atom 71", "neighbours": "O at 1.92 and 2.00 Å; nearest metal Zn at 2.74 Å", "from_the_defect_Å": 1.84, "in_the_perfect_film": "O at 1.90, 1.93, 2.06 and 2.14 Å; nearest metal Ga at 3.03 Å", "moved_from_there_Å": 0.96, "spin_in_s,_p_and_d": {"r²SCAN": "0.155 0.064 -0.002", "LAK": "0.161 0.067 -0.004", "HSE06": "0.167 0.063 0.001"}, "isotropic_coupling_MHz": {"r²SCAN": 721, "LAK": 721, "HSE06": 755}, "principal_values_MHz": {"r²SCAN": [712, 713, 739], "LAK": [712, 712, 739], "HSE06": [745, 746, 774]}}, {"nucleus": "¹⁷O of atom 114", "neighbours_(and_how_many_O_each_metal_has)": "Ga at 1.88 Å (5 O), Zn at 1.92 Å (4 O), Zn at 1.95 Å (4 O)", "from_the_defect_Å": 3.46, "in_the_perfect_film": "Ga at 1.87 Å (5 O), Zn at 1.90 Å (4 O), Zn at 1.91 Å (4 O)", "moved_from_there_Å": 0.29, "spin_in_s,_p_and_d": {"r²SCAN": "0.008 0.070 0.000", "LAK": "0.009 0.074 0.000", "HSE06": "0.009 0.065 0.000"}, "isotropic_coupling_MHz": {"r²SCAN": -74, "LAK": -78, "HSE06": -74}, "principal_values_MHz": {"r²SCAN": [-61, -61, -101], "LAK": [-64, -65, -103], "HSE06": [-61, -61, -100]}}, {"nucleus": "⁶⁷Zn of atom 51", "neighbours": "O at 1.95, 1.97, 2.11 and 2.14 Å; nearest metal Zn at 2.74 Å", "from_the_defect_Å": 2.6, "in_the_perfect_film": "O at 1.91, 1.96, 1.99 and 2.24 Å; nearest metal Ga at 2.90 Å", "moved_from_there_Å": 0.75, "spin_in_s,_p_and_d": {"r²SCAN": "0.018 0.023 0.022", "LAK": "0.017 0.023 0.022", "HSE06": "0.022 0.026 0.019"}, "isotropic_coupling_MHz": {"r²SCAN": 80, "LAK": 69, "HSE06": 93}, "principal_values_MHz": {"r²SCAN": [71, 78, 91], "LAK": [60, 66, 81], "HSE06": [84, 91, 105]}}, {"nucleus": "¹⁷O of atom 165", "neighbours_(and_how_many_O_each_metal_has)": "Ga at 1.87 Å (4 O), Zn at 2.00 Å (2 O), Zn at 2.09 Å (4 O), In at 2.23 Å (6 O)", "from_the_defect_Å": 2.92, "in_the_perfect_film": "Ga at 1.85 Å (4 O), Zn at 2.11 Å (4 O), Zn at 2.14 Å (4 O), In at 2.17 Å (6 O)", "moved_from_there_Å": 0.23, "spin_in_s,_p_and_d": {"r²SCAN": "0.008 0.041 0.000", "LAK": "0.008 0.047 0.000", "HSE06": "0.009 0.039 0.000"}, "isotropic_coupling_MHz": {"r²SCAN": -74.8, "LAK": -73.3, "HSE06": -78.9}, "principal_values_MHz": {"r²SCAN": [-66.2, -66.8, -91.2], "LAK": [-64.7, -65.0, -90.3], "HSE06": [-70.4, -71.0, -95.2]}}, {"nucleus": "¹¹⁵In of atom 10", "neighbours": "O at 2.09, 2.11, 2.14, 2.20, 2.23 and 2.37 Å; nearest metal In at 3.02 Å", "from_the_defect_Å": 4.89, "in_the_perfect_film": "O at 2.08, 2.10, 2.16, 2.17, 2.18 and 2.38 Å; nearest metal In at 3.03 Å", "moved_from_there_Å": 0.07, "spin_in_s,_p_and_d": {"r²SCAN": "0.001 0.001 0.000", "LAK": "0.001 0.001 0.000", "HSE06": "0.001 0.001 0.000"}, "isotropic_coupling_MHz": {"r²SCAN": 42.4, "LAK": 28.8, "HSE06": 36.9}, "principal_values_MHz": {"r²SCAN": [41.1, 41.3, 44.9], "LAK": [27.4, 27.7, 31.2], "HSE06": [35.5, 35.7, 39.7]}}, {"nucleus": "¹¹⁵In of atom 9", "neighbours": "O at 2.02, 2.05, 2.08, 2.32 and 2.33 Å; nearest metal Ga at 3.13 Å", "from_the_defect_Å": 5.38, "in_the_perfect_film": "O at 2.02, 2.05, 2.09, 2.33 and 2.35 Å; nearest metal Ga at 3.13 Å", "moved_from_there_Å": 0.07, "spin_in_s,_p_and_d": {"r²SCAN": "0.001 0.000 0.000", "LAK": "0.001 0.000 0.000", "HSE06": "0.001 0.000 0.000"}, "isotropic_coupling_MHz": {"r²SCAN": 46.2, "LAK": 34.0, "HSE06": 37.7}, "principal_values_MHz": {"r²SCAN": [45.6, 45.8, 47.2], "LAK": [33.4, 33.5, 35.1], "HSE06": [37.1, 37.2, 38.7]}}], "ESR_pattern's_standard_deviation_mT": {"whole": {"r²SCAN": 8.9, "LAK": 6.2, "HSE06": 7.0}, "without_the_nucleus_that_adds_most": {"r²SCAN": 7.6, "LAK": 5.1, "HSE06": 5.8}}, "run_times": ["r²SCAN single point with spin, and hyperfine couplings, in VASP (167 atoms): 2,955 s on 16 vCPUs (AMD EPYC).", "LAK single point with spin, and hyperfine couplings, in VASP (167 atoms): 2,786 s on 16 vCPUs (AMD EPYC).", "HSE06 single point with spin, and hyperfine couplings, in VASP (167 atoms): 3,339 s on 32 vCPUs (AMD EPYC)."]}